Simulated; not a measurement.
{"formula": "La8GaAl7O24", "space_group": "Pm-3m", "property": "spin–orbit splittings at the band edges", "method": {"name": "r²SCAN with spin–orbit coupling", "program": "dft", "known_error": "In our tests on 11 semiconductors with no atom heavier than tellurium, r²SCAN's split-off energies were typically 5% under the measured ones (in Carrier and Wei, arXiv:cond-mat/0403409), while its gaps are usually too narrow, and its spin splittings have had only one test against measurement (Sakano et al., arXiv:1205.3005)."}, "notes": ["The bands, and so the gap, were made self-consistent with spin–orbit coupling, with no atom moved.", "The crystal has an inversion, which with time reversal keeps every level twofold, so no band's spins are split.", "But for a few atoms, the crystal's cell is nearly 8 copies of a smaller one. The smaller cell's bands and phonon branches are folded into this one's zone, so a gap may be direct, or a state or mode lie at Γ, only by that folding.", "The remaining notes are on the crystal's structure and ground state.", "The gap in r²SCAN is typically 20 to 30% too narrow, by our tests."], "values": {"r²SCAN_gap_without_the_coupling_eV": 4.0, "r²SCAN_gap_with_the_coupling_eV": 3.99, "valence_top_at": "Γ", "conduction_bottom_at": "Γ", "valence_spin_splitting_meV": 0, "valence_spin_splitting_coefficient_α_eV_Å": 0, "conduction_spin_splitting_meV": 0, "conduction_spin_splitting_coefficient_α_eV_Å": 0}, "structure": {"cell": {"a": 7.597}, "sites": [["La", "8g", 0.2506, 0.2506, 0.2506], ["Ga", "1a", 0, 0, 0], ["Al", "1b", 0.5, 0.5, 0.5], ["Al", "3c", 0, 0.5, 0.5], ["Al", "3d", 0.5, 0, 0], ["O", "6e", 0.2553, 0, 0], ["O", "6f", 0.2504, 0.5, 0.5], ["O", "12h", 0.2507, 0.5, 0]], "relaxed_in": "r²SCAN", "starting_structure": "a calculated one from the Materials Project"}, "ground_state": {"method": "r²SCAN", "program": "dft", "energy_above_hull_meV_per_atom": 8, "magnetic_order": "none"}, "notes_on_the_results": {"notes": ["Without the coupling, the valence edge at Γ is a threefold level. With it, the second pair of levels there lies under 1 meV lower than the first, and the third 19 meV lower. The closest fit to one threefold level has a split-off energy of 19 meV. That doesn't count as a value, since without the coupling another level lies only 33 meV beyond it, and may be among those pairs.", "Without the coupling, the conduction edge isn't a threefold level that lies clear of the other bands, so it gets no split-off energy."]}, "run_times": {"this_property": ["r²SCAN+SOC single point with band energies (40 atoms, 3×3×3 k-mesh, with a search for the band edges over many further k-points): 24 s on 16 vCPUs (AMD EPYC)."]}}